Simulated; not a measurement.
{"formula": "Y2SiB3", "space_group": "Fmmm", "property": "optical response and colour of a metal", "method": {"name": "r²SCAN", "program": "dft", "known_error": "In our tests on 21 metals, its reflectance near 633 nm missed the measured one by 4 percentage points in the median, but by 19 to 28 in copper, TiN and AuAl₂, and in an earlier test by 38 in VN."}, "notes": ["The spectrum is that of independent particles, without local fields or spin–orbit coupling. The free electrons' damping isn't calculated, but taken as 0.1 eV. The transitions between bands are smeared by 0.1 eV, and their lifetimes, which would smooth peaks and dips, are left out.", "A reflectance is a flat surface's at normal incidence, and the colour is that of its mirror reflection in daylight. They and ε are means over polarisations. The film is free-standing and has that mean ε, and the sunlight is AM1.5G. The sphere is far smaller than the wavelength, and a value for a range is a mean over photon energy.", "The lowest plasmon is taken as the first energy at which ε₁ rises through zero with an ε₂ under 2, or under 5 if that zero is sharp. The strongest peak of energy loss can lie far higher. Over 8 eV ε₁ often grazes zero, so the plasmon can be many eV wide, and another zero could have counted. Its energy hasn't been tested against measurement."], "structure": {"cell": {"a": 6.838, "b": 8.114, "c": 11.832}, "sites": [["Y", "8f", 0.25, 0.25, 0.25], ["Y", "8h", 0, 0.2449, 0], ["Si", "8i", 0, 0, 0.3341], ["B", "8i", 0, 0, 0.1546], ["B", "16n", 0.2315, 0, 0.0771]], "relaxed_in": "r²SCAN", "starting_structure": "a calculated one from the Alexandria database"}, "values": {"unscreened_plasma_energy_of_free_electrons_eV": 4.57, "least_unscreened_plasma_energy_over_polarisations_eV": 4.11, "polarisation_of_plasmon_and_onset": "along a", "lowest_plasmon_eV": 17.55, "interband_onset_eV": null, "reflectance_percent": {"450 nm": 46, "550 nm": 42, "633 nm": 40, "650 nm": 39}, "permittivity_at_633_nm": {"ε1": 9.4, "ε2": 12}, "interband_ε2": {"0.5 eV": 20, "0.75 eV": 7.6, "1 eV": 6.2, "1.25 eV": 6.1, "1.5 eV": 7.6, "2 eV": 12, "3 eV": 12, "5 eV": 9.5}, "colour_CIELAB": {"L*": 71, "a*": -1, "b*": -4, "C*": 4}, "sunlight_absorbed_by_an_opaque_piece_percent": 53, "daylight_through_a_10_nm_film_percent": 30, "width_of_hyperbolic_range_eV": 0.0, "absorption_of_a_small_sphere_in_water_um2_per_um3": {"400 to 700 nm": 13, "700 to 1350 nm": 10}, "mean_interband_ε2_from_800_to_2500_nm": 8.0}, "ground_state": {"method": "r²SCAN", "program": "dft", "energy_above_hull_meV_per_atom": 62, "magnetic_order": "none"}, "notes_on_the_results": {"notes": ["The free electrons' plasma energy is 4.57 eV (4.8 along a, 4.1 along b and 4.7 along c). The plasmon is given for light polarised along a, where the crystal conducts best. That polarisation's ε₁ first rises through zero at 1.27 eV, but with an ε₂ of 7.5 that is too damped to count as a plasmon. The lowest zero that is sharp, or has little loss, is the plasmon at 17.55 eV.", "Up to 8 eV, the mean ε₂ of the transitions between bands has local peaks of 16 at 2.6 eV and 11 at 4.7 eV. For light polarised along a, the ε₂ of the transitions between bands is already over 1 at 0.3 eV, the lowest energy that is looked at, so no onset is given. A clear window, in which it stays under 1 just above the plasmon, is looked for only where the plasmon lies under 5 eV.", "Between 0.5 and 5 eV, a small sphere of it in water absorbs with its most prominent peak at 1.18 eV, where its cross-section for each volume is 16 μm² per μm³ and ε is −3.5 + 6.4i for the polarisation that absorbs most. By 5 eV that cross-section has risen further, to 45. The sphere's plasmon needs ε₁ near −3.5 and a small ε₂.", "From 5.50 eV to 7.13 eV, ε₁ is negative for one polarisation and positive for another, and that is the widest of several such stretches. But to count as hyperbolic it has to be larger in size than ε₂ in both, and no such range is 0.05 eV wide. Within that stretch it comes nearest at 6.61 eV, where ε is −1.7 + 8.1i along a, 2.1 + 10i along b and −1.5 + 7.8i along c."]}, "run_times": {"this_property": ["r²SCAN single point with independent-particle optics (12 atoms, 384 k-points, 192-point k-mesh for the optics, 108 bands, k·p interpolation between the k-points): 51 s on 4 vCPUs (AMD EPYC)."]}}